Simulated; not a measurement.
{"formula": "SrNiO3", "space_group": "P6_3mc", "property": "surface energy and band edges", "of": {"face": "(1 0 -1 0)", "termination": "Sr, with O at 0.12 Å beneath it as cut"}, "method": {"name": "r²SCAN+U (U = 2.4 eV on Ni) on a slab", "program": "dft"}, "notes": ["With a U, the d or f electrons at a face may have several states, and no other was sought.", "The slab is bare and stoichiometric. A learned potential (PET-OMat) chose its cut and starting positions, from which r²SCAN+U relaxed it, with its middle held.", "The remaining notes are on the crystal's structure and ground state.", "In a compound of low-spin Fe, Co or Ni without moments, the gap in r²SCAN+U can be too wide as well as too narrow."], "caution": "Some of these results are doubtful; see the notes after them.", "structure": {"cell": {"a": 5.386, "c": 4.765}, "sites": [["Sr", "2b", "1/3", "2/3", 0], ["Ni", "2a", 0, 0, 0.1888], ["O", "6c", 0.1532, 0.8468, 0.4371]], "relaxed_in": "r²SCAN+U (U = 2.4 eV on Ni)", "starting_structure": "a calculated one from the Alexandria database", "slab": {"atoms": 50, "thickness_A": 23.3, "surface_cell": {"a": 4.77, "b": 5.39, "gamma": 90.0}}}, "values": {"surface_energy_J_per_m2": null, "ionisation_energy_eV": null, "electron_affinity_eV": null}, "ground_state": {"method": "r²SCAN+U", "program": "dft", "energy_above_hull_meV_per_atom": 16, "magnetic_order": "none"}, "notes_on_the_results": {"notes": ["More than 3.5 Å below the face, neighbouring atoms move 0.6 Å against each other as the slab relaxes, so it may no longer be a piece of this crystal. So its figures are unreliable, and none is given as a value.", "The cut breaks 23.4 Sr–O (2.68 to 2.71 Å) bonds per nm², besides 7.8 Sr–O (3.17 Å) contacts, for the two new faces together.", "The remaining notes are on the crystal's structure and ground state.", "The crystal lies 16 meV per atom above another structure of this formula, one from our own calculations in space group Pnma."], "on_the_method": {"known_error": "None applies, since it gives no value."}}, "run_times": {"this_property": ["The learned potential PET-OMat, first guess at the structure, which DFT may not use (10 atoms): 10 s on 4 vCPUs (AMD EPYC).", "The learned potential PET-OMat, screening and relaxations of candidate slabs, 4 runs (at most 128 atoms): from 1.9 min (1 face) to 7.2 min (12 faces) on 16 vCPUs (AMD EPYC), summing to 14 min.", "r²SCAN+U relaxation in a fixed cell, 9 runs (cell with vacuum): from 14 s (30 atoms, 12 k-points, 4 steps) to 4.4 min (60 atoms, 24 k-points, 15 steps) on 16 vCPUs (AMD EPYC), summing to 14 min.", "r²SCAN+U single point, 9 runs: from 8 s (10 atoms, 135 k-points) to 1.9 min (10 atoms, 1,776 k-points) on 4 vCPUs (AMD EPYC), summing to 4.9 min.", "r²SCAN+U single point, 11 runs: from 16 s (50 atoms, 20 k-points, cell with vacuum) to 3.6 min (90 atoms, 48 k-points, cell with vacuum) on 16 vCPUs (AMD EPYC), summing to 14 min.", "r²SCAN+U single point with band energies, 3 runs (cell with vacuum): from 61 s (50 atoms, 20 k-points, bands at 28 k-points) to 2.5 min (90 atoms, 12 k-points, bands at 18 k-points) on 16 vCPUs (AMD EPYC), summing to 4.9 min.", "r²SCAN+U single point with band energies, 2 runs (10 atoms, bands at 1 k-point): 7 s (5×5×5 k-mesh) and 7 s (80 k-points) on 4 vCPUs (AMD EPYC).", "HSE06 single point with band energies (10 atoms, 5×5×5 k-mesh, bands at 2 k-points): 24 s on 16 vCPUs (AMD EPYC).", "HSE06 single point, 3 runs (cell with vacuum): from 50 s (40 atoms, 6 k-points) to 8.3 min (60 atoms, 10 k-points) on 16 vCPUs (AMD EPYC), summing to 14 min.", "Together these used 17 vCPU-hours.", "These runs were for 5 cuts of its faces together."]}}